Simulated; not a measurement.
{"subject": "A step of wet etching: the Sc–O bond of ScF₂(H₂O)–OSc(OH)₂(H₂O), attacked in water by H₃PO₄, with 3 further water molecules", "context": "The cluster is a free molecule that stands for one site of Sc₂O₃, with no lattice to hold it. A metal starts with at most four neighbours here, fewer than it has in many solids, and so may react far more easily than its film. Its levels include its uptake of water, which is taken to be fast, so they aren't like for like with a nonmetal's. It can take up only the case's own few waters, which it shares with any second metal, so it may still have too few. The etchant is met in hot phosphoric acid. Clusters and etchants are crossed systematically, so this needn't be a workable etch, and one step's rate isn't a film's etch rate.", "cluster_smiles": "[OH][Sc]([OH])(<-[OH2])[O:2][Sc:1](<-[OH2])([F])[F]", "etchant_smiles": "[OH:3]P(O)(O)=O", "numbered_atoms": "1 is the centre, 2 leaves it, and 3 or an atom like it attacks. Protons on N, O, S and halogens are free to move, so the names are of the starting forms.", "total_charge": 0, "method": {"search": "A learned potential (OrbMol-v2), with a correction for the solvent that we fitted to DFT, searched at random for the complexes, intermediates and saddles, with protons passing directly or by way of the other molecules. It kept only paths on which the named etchant breaks the named bond, though a water may bind the centre too, and which leave the cluster's other bonds whole. So an attack by another of the molecules, on another bond or on a capping group may be faster. It also left out structures with a further bridge to a metal, which can be much lower. Most of that search ran on a quicker network that we taught to copy the potential, which then refined the lowest. A second search tried more of the waters on each metal, and other ways of sharing them and their protons, at the minima and saddles of the likelier paths, and a third did so again at those that then seemed to decide the barrier. DFT converged those that seemed clearly lower, and ωB97M-V chose among them. B3LYP-D4 binds each of a metal's ligands about 10 kJ/mol more weakly than ωB97M-V. That, and its liking for H₃O⁺, were then allowed for in choosing those forms, the paths and the side wells. All structures are closed shells, so no path by way of radicals, or of the solid's own electrons and holes, was searched.", "structures_and_vibrations": "B3LYP-D4 in PySCF, in a C-PCM continuum of water with SMD's radii (but at least 2 Å for metals), then converged the lowest candidates, followed each saddle downhill to both its ends by relaxations in short steps, and gave the vibrations, by differences of its forces. Its basis is def2-SVP on H to F, and def2-TZVP on heavier atoms without the main groups' f functions, with diffuse functions on N, chalcogens and halogens. Every structure, vibration and energy here is from DFT or beyond. ", "energies": "Final energies are single points by PySCF, in the def2-TZVPD basis with density fitting, in SMD's continuum of water at 25 °C, with SMD18's radii for Br and I and at least 2 Å for each metal. Elements past Kr have def2's scalar-relativistic core potentials, and there is no other relativity, no spin–orbit coupling and no counterpoise correction. The second continuum is C-PCM, with 1.2 times the van der Waals radii (1.32 Å for H, and at least 2.4 Å for metals) and no surface tensions. The values in a vacuum are on the same structures. There most ions with two or more negative charges don't bind their last electrons, which only the basis holds in. CCSD(T) is a composite estimate of its basis limit in a vacuum, with ωB97M-V's solvation energy added: Hartree–Fock in quadruple zeta, MP2's correlation extrapolated from triple and quadruple zeta (both by PySCF), and Psi4's DLPNO-CCSD(T) less its local MP2 in triple zeta, with its normal cut-offs, but for a tight one on pairs and looser ones on triples. The bases are jun-cc-pV(n+d)Z for H, B to F and Al to Cl, cc-pwCVnZ for the d block, and aug-cc-pwCVnZ less its highest diffuse shell for the heavier p block, with core potentials from Cu on. The d block's outer cores and the heavier p block's d shells are correlated, and other cores are frozen. On 14 small reactions of ours, the local approximation was 0.014 eV (0.6% of their mean size) from canonical CCSD(T) on average, and at most 0.04 eV (3%), and bound every complex a little too weakly.", "charges_and_bond_orders": "Charges, Wiberg's bond orders (both in intrinsic atomic orbitals) and frontier levels are ωB97M-V's in SMD. Atoms are numbered by their lines in that point's own structure, and angles are in degrees.", "free_energies": "A free energy adds to each method's energy the zero-point and thermal terms of a rigid rotor and harmonic oscillator, with Grimme's free-rotor entropy for soft modes, at 1 mol/L. Each state is the lowest arrangement that was found for it, with no symmetry number or entropy of conformers, so values are for one bond. Changes of conformer and of hydrogen bonds, the moves of protons away from an intermediate's centre or within the reactants' and products' complexes, and a metal's uptake of water are all taken to be fast.", "barriers_and_rates": "The barrier is the largest rise in free energy along the path, from the separate reactants, their complex, or any intermediate that is reached before that rise's top. B3LYP-D4, with estimated thermal terms, judges which minima off the path are so reached. But where such a minimum seemed deep enough to raise the barrier, and its way in lay within about 30 kJ/mol of that top, ωB97M-V at 25 °C settles it for all methods. Every method's barrier is along the path that is lowest by ωB97M-V, which needn't be its own lowest. Rates are Eyring's, with no tunnelling or recrossing. The continuum is that of pure water at 25 °C at every temperature, which is a rough stand-in for a hot or concentrated bath, and its own entropy is counted in the energy. Bringing molecules together costs a gas's entropy here, so a barrier from the separate reactants probably grows too fast with temperature, by roughly 15 kJ/mol in 100 K, and these rates give no reliable activation energy."}, "known_errors": "These calculations missed their check against measurements, in every method. On 31 measured rates of molecules in water, ωB97M-V's barriers are 13 kJ/mol (17%) off on average, which is over a hundredfold in rate. It orders 49 of 53 clearly different pairs of molecules' rates rightly, but its differences are about as far off as the measured ones are large. Against 19 etch rates of Si, Ge and their compounds, each taken as one site's barrier, it's 27 kJ/mol (30%) off, and orders only 16 of 21 clear pairs rightly, so it doesn't predict selectivities. Its 22 activation energies are 30 kJ/mol (51%) too low on average. No molecule tested an oxidation, fluoride's attack on Si, or any bond of Si or Ge but Si–O, and nothing tested HfO₂, ZrO₂, a low-k film or any III–V compound but AlN. For metals, ωB97M-V's barriers are 15 kJ/mol (29%) too low on average for eight exchanges on dissolved Al and Ga. Against nine etch rates of metals' oxides they are 44 (54%) too low, and order only 8 of 14 clear pairs rightly. In our own tests, three new searches in place of the one, with an earlier and less thorough way of following them up, moved 102 barriers by 4 kJ/mol (6%) on average, 13 of them by over 10, and by at most 26. Converging and vibrating the structures again in a triple-zeta basis on every atom moved 21 smaller cases' barriers by 1.2 kJ/mol (1.4%) on average, and by at most 4. The forces leave out the grid's response. Adding it, on a finer grid, moved 34 structures' free energies by 0.3 kJ/mol on average (0.4% of a typical barrier), and by at most 3.", "separate_reactants": {"about": "The zero of every level is the cluster alone at 1 mol/L, and the etchant together with its waters at 1 mol/L, each in the continuum. The cluster's form has OH(Sc) and OH(Sc)(Sc) in place of the named form's O(Sc)(Sc) and OH₂(Sc), since none was found that is clearly lower by ωB97M-V. Its metal has taken up no more water there, so the other levels include any that it then binds.", "cluster": {"centre": "Sc6", "centre's_charge": 1.57, "centre's_neighbours": [{"atoms": "Sc6–O5", "group": "OH(Sc), which leaves", "length_ang": 2.05, "bond_order": 0.5, "charge": -0.85, "hydrogen_bonds_accepted": 0}, {"atoms": "Sc6–O7", "group": "OH", "length_ang": 1.986, "bond_order": 0.64, "charge": -0.88, "hydrogen_bonds_accepted": 1, "angle_from_the_leaving_atom": 102}, {"atoms": "Sc6–F8", "group": "F", "length_ang": 1.91, "bond_order": 0.67, "charge": -0.62, "hydrogen_bonds_accepted": 0, "angle_from_the_leaving_atom": 111}, {"atoms": "Sc6–F9", "group": "F", "length_ang": 1.916, "bond_order": 0.65, "charge": -0.62, "hydrogen_bonds_accepted": 0, "angle_from_the_leaving_atom": 110}], "highest_filled_eV": -11.01, "lowest_empty_eV": 0.459, "imaginary_modes_counted_as_real_per_cm": ["22i"]}, "etchant_with_its_waters": {"molecules": "H₃PO₄ + 3 H₂O", "highest_filled_eV": -11.023, "imaginary_modes_counted_as_real_per_cm": ["14i"]}}, "mechanism": "binding first: the metal takes a new group, beside its waters or in place of one, and the bond breaks afterwards", "lowest_path_found": [{"point": "the reactants' complex", "molecules": "Sc₂H₁₄O₈F₂²⁺ + HPO₄²⁻", "free_energy_at_25_C_kJ_per_mol": {"ωB97M-V": -122.0, "PBE0-D3(BJ)": -108.4, "r²SCAN-D4": -122.6, "LC-ωPBE-D3(BJ)": -117.8, "ωB97M-V in C-PCM": -123.6}, "energy_without_thermal_terms_by_ωB97M-V_kJ_per_mol": -208.7, "centre": "Sc6", "centre's_charge": 1.44, "centre's_neighbours": [{"atoms": "Sc6–O5", "group": "OH(Sc), which leaves", "length_ang": 2.098, "bond_order": 0.46, "charge": -0.82, "hydrogen_bonds_accepted": 0}, {"atoms": "Sc6–O3", "group": "OH₂", "length_ang": 2.227, "bond_order": 0.31, "charge": -0.7, "hydrogen_bonds_accepted": 0, "angle_from_the_leaving_atom": 171}, {"atoms": "Sc6–O7", "group": "OH₂", "length_ang": 2.199, "bond_order": 0.33, "charge": -0.74, "hydrogen_bonds_accepted": 0, "angle_from_the_leaving_atom": 85}, {"atoms": "Sc6–F8", "group": "F", "length_ang": 1.928, "bond_order": 0.66, "charge": -0.61, "hydrogen_bonds_accepted": 0, "angle_from_the_leaving_atom": 98}, {"atoms": "Sc6–F9", "group": "F", "length_ang": 1.981, "bond_order": 0.54, "charge": -0.6, "hydrogen_bonds_accepted": 1, "angle_from_the_leaving_atom": 90}, {"atoms": "Sc6–O15", "group": "OH₂", "length_ang": 2.199, "bond_order": 0.32, "charge": -0.74, "hydrogen_bonds_accepted": 0, "angle_from_the_leaving_atom": 94}]}, {"point": "saddle 1", "what": "Between the two ends of its descents, Sc6–O13 forms.", "unstable_mode_per_cm": "82i", "that_mode_mostly_changes": ["Sc6–O13"], "free_energy_at_25_C_kJ_per_mol": {"ωB97M-V": -110.8, "PBE0-D3(BJ)": -95.3, "r²SCAN-D4": -110.7, "LC-ωPBE-D3(BJ)": -104.8, "ωB97M-V in C-PCM": -125.9}, "energy_without_thermal_terms_by_ωB97M-V_kJ_per_mol": -201.7, "centre": "Sc6", "centre's_charge": 1.5, "centre's_neighbours": [{"atoms": "Sc6–O5", "group": "OH(Sc), which leaves", "length_ang": 2.053, "bond_order": 0.51, "charge": -0.82, "hydrogen_bonds_accepted": 0}, {"atoms": "Sc6–O7", "group": "OH₂", "length_ang": 2.18, "bond_order": 0.33, "charge": -0.74, "hydrogen_bonds_accepted": 0, "angle_from_the_leaving_atom": 134}, {"atoms": "Sc6–F8", "group": "F", "length_ang": 1.901, "bond_order": 0.71, "charge": -0.59, "hydrogen_bonds_accepted": 0, "angle_from_the_leaving_atom": 112}, {"atoms": "Sc6–F9", "group": "F", "length_ang": 1.97, "bond_order": 0.55, "charge": -0.59, "hydrogen_bonds_accepted": 1, "angle_from_the_leaving_atom": 93}, {"atoms": "Sc6–O13", "group": "O(P)", "length_ang": 3.041, "bond_order": 0.07, "charge": -1.01, "hydrogen_bonds_accepted": 2, "angle_from_the_leaving_atom": 78}, {"atoms": "Sc6–O15", "group": "OH₂", "length_ang": 2.176, "bond_order": 0.35, "charge": -0.75, "hydrogen_bonds_accepted": 0, "angle_from_the_leaving_atom": 88}]}, {"point": "intermediate 1", "what": "an intermediate with the bond whole, and a new group other than water on the metal", "molecules": "Sc₂H₁₅PO₁₂F₂", "free_energy_at_25_C_kJ_per_mol": {"ωB97M-V": -161.6, "PBE0-D3(BJ)": -131.0, "r²SCAN-D4": -151.9, "LC-ωPBE-D3(BJ)": -148.0, "ωB97M-V in C-PCM": -184.7}, "energy_without_thermal_terms_by_ωB97M-V_kJ_per_mol": -252.6, "centre": "Sc6", "centre's_charge": 1.39, "centre's_neighbours": [{"atoms": "Sc6–O5", "group": "OH(Sc), which leaves", "length_ang": 2.101, "bond_order": 0.46, "charge": -0.81, "hydrogen_bonds_accepted": 0}, {"atoms": "Sc6–O4", "group": "OH₂", "length_ang": 2.241, "bond_order": 0.3, "charge": -0.74, "hydrogen_bonds_accepted": 0, "angle_from_the_leaving_atom": 87}, {"atoms": "Sc6–O7", "group": "OH₂", "length_ang": 2.245, "bond_order": 0.3, "charge": -0.7, "hydrogen_bonds_accepted": 0, "angle_from_the_leaving_atom": 176}, {"atoms": "Sc6–F8", "group": "F", "length_ang": 1.948, "bond_order": 0.62, "charge": -0.63, "hydrogen_bonds_accepted": 0, "angle_from_the_leaving_atom": 97}, {"atoms": "Sc6–F9", "group": "F", "length_ang": 2.001, "bond_order": 0.51, "charge": -0.61, "hydrogen_bonds_accepted": 2, "angle_from_the_leaving_atom": 90}, {"atoms": "Sc6–O13", "group": "O(P)", "length_ang": 2.084, "bond_order": 0.47, "charge": -1.01, "hydrogen_bonds_accepted": 0, "angle_from_the_leaving_atom": 95}]}, {"point": "saddle 2", "what": "Between the two ends of its descents, H26 moves from O13 to O5.", "unstable_mode_per_cm": "719i", "that_mode_mostly_changes": ["O5–H26", "O13–H26"], "free_energy_at_25_C_kJ_per_mol": {"ωB97M-V": -131.3, "PBE0-D3(BJ)": -108.5, "r²SCAN-D4": -131.2, "LC-ωPBE-D3(BJ)": -121.6, "ωB97M-V in C-PCM": -150.9}, "energy_without_thermal_terms_by_ωB97M-V_kJ_per_mol": -214.9, "note": "By ωB97M-V, with the thermal terms, it lies under a neighbouring minimum, and so is no barrier from that side.", "centre": "Sc6", "centre's_charge": 1.42, "centre's_neighbours": [{"atoms": "Sc6–O5", "group": "OH(Sc), which leaves", "length_ang": 2.243, "bond_order": 0.28, "charge": -0.79, "hydrogen_bonds_accepted": 1}, {"atoms": "Sc6–O7", "group": "OH₂", "length_ang": 2.258, "bond_order": 0.28, "charge": -0.71, "hydrogen_bonds_accepted": 0, "angle_from_the_leaving_atom": 79}, {"atoms": "Sc6–F8", "group": "F", "length_ang": 1.927, "bond_order": 0.68, "charge": -0.6, "hydrogen_bonds_accepted": 0, "angle_from_the_leaving_atom": 161}, {"atoms": "Sc6–F9", "group": "F", "length_ang": 1.977, "bond_order": 0.54, "charge": -0.6, "hydrogen_bonds_accepted": 1, "angle_from_the_leaving_atom": 101}, {"atoms": "Sc6–O12", "group": "O(P)", "length_ang": 2.082, "bond_order": 0.5, "charge": -0.98, "hydrogen_bonds_accepted": 0, "angle_from_the_leaving_atom": 84}, {"atoms": "Sc6–O15", "group": "OH₂", "length_ang": 2.194, "bond_order": 0.33, "charge": -0.75, "hydrogen_bonds_accepted": 0, "angle_from_the_leaving_atom": 79}], "other_changing_bonds": [{"atoms": "O5–H26", "length_ang": 1.251, "bond_order": 0.37}, {"atoms": "O13–H26", "length_ang": 1.174, "bond_order": 0.45}]}, {"point": "intermediate 2", "what": "an intermediate with the bond whole, and a new group other than water on the metal", "molecules": "Sc₂H₁₅PO₁₂F₂", "free_energy_at_25_C_kJ_per_mol": {"ωB97M-V": -129.1, "PBE0-D3(BJ)": -106.3, "r²SCAN-D4": -126.8, "LC-ωPBE-D3(BJ)": -119.0, "ωB97M-V in C-PCM": -139.6}, "energy_without_thermal_terms_by_ωB97M-V_kJ_per_mol": -223.4, "centre": "Sc6", "centre's_charge": 1.42, "centre's_neighbours": [{"atoms": "Sc6–O5", "group": "OH₂(Sc), which leaves", "length_ang": 2.345, "bond_order": 0.21, "charge": -0.7, "hydrogen_bonds_accepted": 0}, {"atoms": "Sc6–O7", "group": "OH₂", "length_ang": 2.252, "bond_order": 0.29, "charge": -0.71, "hydrogen_bonds_accepted": 0, "angle_from_the_leaving_atom": 78}, {"atoms": "Sc6–F8", "group": "F", "length_ang": 1.918, "bond_order": 0.69, "charge": -0.6, "hydrogen_bonds_accepted": 0, "angle_from_the_leaving_atom": 161}, {"atoms": "Sc6–F9", "group": "F", "length_ang": 1.971, "bond_order": 0.55, "charge": -0.6, "hydrogen_bonds_accepted": 1, "angle_from_the_leaving_atom": 100}, {"atoms": "Sc6–O12", "group": "O(P)", "length_ang": 2.046, "bond_order": 0.55, "charge": -0.98, "hydrogen_bonds_accepted": 0, "angle_from_the_leaving_atom": 81}, {"atoms": "Sc6–O15", "group": "OH₂", "length_ang": 2.19, "bond_order": 0.33, "charge": -0.75, "hydrogen_bonds_accepted": 0, "angle_from_the_leaving_atom": 78}]}, {"point": "saddle 3", "what": "Between the two ends of its descents, Sc6–O5 breaks.", "unstable_mode_per_cm": "140i", "that_mode_mostly_changes": ["O5–Sc6"], "free_energy_at_25_C_kJ_per_mol": {"ωB97M-V": -115.3, "PBE0-D3(BJ)": -94.7, "r²SCAN-D4": -114.3, "LC-ωPBE-D3(BJ)": -106.7, "ωB97M-V in C-PCM": -137.1}, "energy_without_thermal_terms_by_ωB97M-V_kJ_per_mol": -211.0, "centre": "Sc6", "centre's_charge": 1.43, "centre's_neighbours": [{"atoms": "Sc6–O5", "group": "OH₂(Sc), which leaves", "length_ang": 2.864, "bond_order": 0.07, "charge": -0.69, "hydrogen_bonds_accepted": 0}, {"atoms": "Sc6–O7", "group": "OH₂", "length_ang": 2.279, "bond_order": 0.28, "charge": -0.73, "hydrogen_bonds_accepted": 0, "angle_from_the_leaving_atom": 77}, {"atoms": "Sc6–F8", "group": "F", "length_ang": 1.963, "bond_order": 0.55, "charge": -0.65, "hydrogen_bonds_accepted": 0, "angle_from_the_leaving_atom": 67}, {"atoms": "Sc6–F9", "group": "F", "length_ang": 1.912, "bond_order": 0.7, "charge": -0.6, "hydrogen_bonds_accepted": 0, "angle_from_the_leaving_atom": 172}, {"atoms": "Sc6–O12", "group": "O(P)", "length_ang": 2.078, "bond_order": 0.48, "charge": -1.01, "hydrogen_bonds_accepted": 0, "angle_from_the_leaving_atom": 79}, {"atoms": "Sc6–O15", "group": "OH", "length_ang": 2.052, "bond_order": 0.53, "charge": -0.86, "hydrogen_bonds_accepted": 2, "angle_from_the_leaving_atom": 85}]}, {"point": "the products' complex", "molecules": "ScH₄PO₆F₂²⁻ + ScH₁₁O₆²⁺", "free_energy_at_25_C_kJ_per_mol": {"ωB97M-V": -123.0, "PBE0-D3(BJ)": -107.9, "r²SCAN-D4": -124.5, "LC-ωPBE-D3(BJ)": -115.8, "ωB97M-V in C-PCM": -137.6}, "energy_without_thermal_terms_by_ωB97M-V_kJ_per_mol": -221.8, "centre": "Sc6", "centre's_charge": 1.46, "centre's_neighbours": [{"atoms": "Sc6–O5", "group": "OH₂(Sc), which leaves", "length_ang": 3.625, "bond_order": 0, "charge": -0.74, "hydrogen_bonds_accepted": 0}, {"atoms": "Sc6–F8", "group": "F", "length_ang": 1.913, "bond_order": 0.7, "charge": -0.6, "hydrogen_bonds_accepted": 0}, {"atoms": "Sc6–F9", "group": "F", "length_ang": 1.979, "bond_order": 0.54, "charge": -0.61, "hydrogen_bonds_accepted": 1}, {"atoms": "Sc6–O12", "group": "O(P)", "length_ang": 2.057, "bond_order": 0.51, "charge": -1.0, "hydrogen_bonds_accepted": 0}, {"atoms": "Sc6–O15", "group": "OH", "length_ang": 2.038, "bond_order": 0.53, "charge": -0.87, "hydrogen_bonds_accepted": 2}, {"atoms": "Sc6–O16", "group": "OH₂", "length_ang": 2.263, "bond_order": 0.28, "charge": -0.74, "hydrogen_bonds_accepted": 0}]}], "barrier": {"at_25_C_kJ_per_mol": {"ωB97M-V": 46.3, "PBE0-D3(BJ)": 41.4, "r²SCAN-D4": 39.3, "LC-ωPBE-D3(BJ)": 42.8, "ωB97M-V in C-PCM": 49.1}, "range_over_the_methods_kJ_per_mol": 9.8, "that_range_as_percent_of_ωB97M-V's_barrier": 21, "by_ωB97M-V_it_runs": "from intermediate 1 to saddle 3", "its_parts_by_ωB97M-V_kJ_per_mol": {"energy_in_a_vacuum": 6.9, "the_continuum": 34.7, "zero_point_energy": 0.4, "thermal_enthalpy": -4.8, "minus_T_times_entropy": 9.1}, "the_same_rise_by_the_structures'_B3LYP-D4_kJ_per_mol": 37.6}, "rates": [{"celsius": 25, "barrier_by_ωB97M-V_kJ_per_mol": 46.3, "log10_of_the_rate_per_second_with_1_mol_per_L_of_etchant": {"ωB97M-V": 4.7, "PBE0-D3(BJ)": 5.5, "r²SCAN-D4": 5.9, "LC-ωPBE-D3(BJ)": 5.3, "ωB97M-V in C-PCM": 4.2}}, {"celsius": 80, "barrier_by_ωB97M-V_kJ_per_mol": 48.0, "log10_of_the_rate_per_second_with_1_mol_per_L_of_etchant": {"ωB97M-V": 5.8, "PBE0-D3(BJ)": 6.5, "r²SCAN-D4": 6.9, "LC-ωPBE-D3(BJ)": 6.3, "ωB97M-V in C-PCM": 5.4}}, {"celsius": 160, "barrier_by_ωB97M-V_kJ_per_mol": 50.6, "log10_of_the_rate_per_second_with_1_mol_per_L_of_etchant": {"ωB97M-V": 6.9, "PBE0-D3(BJ)": 7.5, "r²SCAN-D4": 7.8, "LC-ωPBE-D3(BJ)": 7.4, "ωB97M-V in C-PCM": 6.6}}], "another_path": {"mechanism": "binding first: the metal takes a new group, beside its waters or in place of one, and the bond breaks afterwards", "points": ["the reactants' complex", "saddle 1", "intermediate 1", {"point": "saddle 4", "what": "Between the two ends of its descents, Sc6–O12 forms.", "unstable_mode_per_cm": "69i", "that_mode_mostly_changes": ["Sc6–O12"], "free_energy_at_25_C_kJ_per_mol": {"ωB97M-V": -134.3, "PBE0-D3(BJ)": -116.9, "r²SCAN-D4": -131.8, "LC-ωPBE-D3(BJ)": -127.4, "ωB97M-V in C-PCM": -157.1}, "energy_without_thermal_terms_by_ωB97M-V_kJ_per_mol": -227.8, "centre": "Sc6", "centre's_charge": 1.44, "centre's_neighbours": [{"atoms": "Sc6–O5", "group": "OH(Sc), which leaves", "length_ang": 2.081, "bond_order": 0.49, "charge": -0.84, "hydrogen_bonds_accepted": 0}, {"atoms": "Sc6–F8", "group": "F", "length_ang": 1.975, "bond_order": 0.52, "charge": -0.61, "hydrogen_bonds_accepted": 1, "angle_from_the_leaving_atom": 89}, {"atoms": "Sc6–F9", "group": "F", "length_ang": 1.907, "bond_order": 0.7, "charge": -0.59, "hydrogen_bonds_accepted": 0, "angle_from_the_leaving_atom": 100}, {"atoms": "Sc6–O12", "group": "O(P)", "length_ang": 3.041, "bond_order": 0.06, "charge": -1.01, "hydrogen_bonds_accepted": 2, "angle_from_the_leaving_atom": 83}, {"atoms": "Sc6–O13", "group": "O(P)", "length_ang": 2.067, "bond_order": 0.49, "charge": -1.01, "hydrogen_bonds_accepted": 0, "angle_from_the_leaving_atom": 89}, {"atoms": "Sc6–O15", "group": "OH₂", "length_ang": 2.224, "bond_order": 0.32, "charge": -0.73, "hydrogen_bonds_accepted": 0, "angle_from_the_leaving_atom": 166}]}, {"point": "intermediate 3", "what": "an intermediate with the bond whole, and a new group other than water on the metal", "molecules": "Sc₂H₁₃PO₁₁F₂ + H₂O", "free_energy_at_25_C_kJ_per_mol": {"ωB97M-V": -160.9, "PBE0-D3(BJ)": -136.1, "r²SCAN-D4": -153.6, "LC-ωPBE-D3(BJ)": -149.5, "ωB97M-V in C-PCM": -186.2}, "energy_without_thermal_terms_by_ωB97M-V_kJ_per_mol": -251.2, "centre": "Sc6", "centre's_charge": 1.38, "centre's_neighbours": [{"atoms": "Sc6–O5", "group": "OH(Sc), which leaves", "length_ang": 2.098, "bond_order": 0.47, "charge": -0.84, "hydrogen_bonds_accepted": 0}, {"atoms": "Sc6–F8", "group": "F", "length_ang": 1.992, "bond_order": 0.51, "charge": -0.61, "hydrogen_bonds_accepted": 1, "angle_from_the_leaving_atom": 89}, {"atoms": "Sc6–F9", "group": "F", "length_ang": 1.938, "bond_order": 0.64, "charge": -0.62, "hydrogen_bonds_accepted": 0, "angle_from_the_leaving_atom": 97}, {"atoms": "Sc6–O12", "group": "O(P)", "length_ang": 2.233, "bond_order": 0.31, "charge": -1.01, "hydrogen_bonds_accepted": 1, "angle_from_the_leaving_atom": 90}, {"atoms": "Sc6–O13", "group": "O(P)", "length_ang": 2.174, "bond_order": 0.39, "charge": -1.04, "hydrogen_bonds_accepted": 0, "angle_from_the_leaving_atom": 88}, {"atoms": "Sc6–O15", "group": "OH₂", "length_ang": 2.231, "bond_order": 0.32, "charge": -0.72, "hydrogen_bonds_accepted": 0, "angle_from_the_leaving_atom": 173}]}, {"point": "saddle 5", "what": "Between the two ends of its descents, H30 moves from O16 to O5 and H31 moves from O17 to O16.", "unstable_mode_per_cm": "790i", "that_mode_mostly_changes": ["O5–H30", "O16–H30"], "free_energy_at_25_C_kJ_per_mol": {"ωB97M-V": -111.3, "PBE0-D3(BJ)": -96.5, "r²SCAN-D4": -118.9, "LC-ωPBE-D3(BJ)": -105.9, "ωB97M-V in C-PCM": -129.0}, "energy_without_thermal_terms_by_ωB97M-V_kJ_per_mol": -193.4, "centre": "Sc6", "centre's_charge": 1.41, "centre's_neighbours": [{"atoms": "Sc6–O5", "group": "OH(Sc), which leaves", "length_ang": 2.168, "bond_order": 0.36, "charge": -0.77, "hydrogen_bonds_accepted": 1}, {"atoms": "Sc6–F8", "group": "F", "length_ang": 1.976, "bond_order": 0.53, "charge": -0.6, "hydrogen_bonds_accepted": 1, "angle_from_the_leaving_atom": 88}, {"atoms": "Sc6–F9", "group": "F", "length_ang": 1.927, "bond_order": 0.66, "charge": -0.61, "hydrogen_bonds_accepted": 0, "angle_from_the_leaving_atom": 97}, {"atoms": "Sc6–O12", "group": "O(P)", "length_ang": 2.212, "bond_order": 0.33, "charge": -1.01, "hydrogen_bonds_accepted": 1, "angle_from_the_leaving_atom": 92}, {"atoms": "Sc6–O13", "group": "O(P)", "length_ang": 2.171, "bond_order": 0.4, "charge": -1.03, "hydrogen_bonds_accepted": 0, "angle_from_the_leaving_atom": 85}, {"atoms": "Sc6–O15", "group": "OH₂", "length_ang": 2.224, "bond_order": 0.32, "charge": -0.69, "hydrogen_bonds_accepted": 0, "angle_from_the_leaving_atom": 175}], "other_changing_bonds": [{"atoms": "O5–H30", "length_ang": 1.261, "bond_order": 0.36}, {"atoms": "O16–H30", "length_ang": 1.17, "bond_order": 0.46}, {"atoms": "O16–H31", "length_ang": 1.072, "bond_order": 0.57}, {"atoms": "O17–H31", "length_ang": 1.421, "bond_order": 0.26}]}, {"point": "intermediate 4", "what": "an intermediate with the bond whole, and a new group other than water on the metal", "molecules": "Sc₂H₁₃PO₁₁F₂ + H₂O", "free_energy_at_25_C_kJ_per_mol": {"ωB97M-V": -122.2, "PBE0-D3(BJ)": -103.6, "r²SCAN-D4": -120.9, "LC-ωPBE-D3(BJ)": -114.6, "ωB97M-V in C-PCM": -136.9}, "energy_without_thermal_terms_by_ωB97M-V_kJ_per_mol": -213.9, "centre": "Sc6", "centre's_charge": 1.41, "centre's_neighbours": [{"atoms": "Sc6–O5", "group": "OH₂(Sc), which leaves", "length_ang": 2.376, "bond_order": 0.2, "charge": -0.69, "hydrogen_bonds_accepted": 0}, {"atoms": "Sc6–F8", "group": "F", "length_ang": 1.925, "bond_order": 0.67, "charge": -0.61, "hydrogen_bonds_accepted": 0, "angle_from_the_leaving_atom": 173}, {"atoms": "Sc6–F9", "group": "F", "length_ang": 1.936, "bond_order": 0.64, "charge": -0.63, "hydrogen_bonds_accepted": 0, "angle_from_the_leaving_atom": 85}, {"atoms": "Sc6–O10", "group": "O(P)", "length_ang": 2.228, "bond_order": 0.32, "charge": -1.0, "hydrogen_bonds_accepted": 1, "angle_from_the_leaving_atom": 84}, {"atoms": "Sc6–O12", "group": "O(P)", "length_ang": 2.146, "bond_order": 0.43, "charge": -1.02, "hydrogen_bonds_accepted": 0, "angle_from_the_leaving_atom": 84}, {"atoms": "Sc6–O15", "group": "OH₂", "length_ang": 2.145, "bond_order": 0.38, "charge": -0.74, "hydrogen_bonds_accepted": 0, "angle_from_the_leaving_atom": 79}]}, {"point": "saddle 6", "what": "Between the two ends of its descents, Sc6–O5 breaks.", "unstable_mode_per_cm": "73i", "that_mode_mostly_changes": ["O5–Sc6"], "free_energy_at_25_C_kJ_per_mol": {"ωB97M-V": -109.6, "PBE0-D3(BJ)": -94.9, "r²SCAN-D4": -112.1, "LC-ωPBE-D3(BJ)": -103.1, "ωB97M-V in C-PCM": -130.0}, "energy_without_thermal_terms_by_ωB97M-V_kJ_per_mol": -200.1, "centre": "Sc6", "centre's_charge": 1.47, "centre's_neighbours": [{"atoms": "Sc6–O5", "group": "OH₂(Sc), which leaves", "length_ang": 3.124, "bond_order": 0.05, "charge": -0.71, "hydrogen_bonds_accepted": 0}, {"atoms": "Sc6–F8", "group": "F", "length_ang": 1.901, "bond_order": 0.71, "charge": -0.59, "hydrogen_bonds_accepted": 0, "angle_from_the_leaving_atom": 171}, {"atoms": "Sc6–F9", "group": "F", "length_ang": 1.94, "bond_order": 0.6, "charge": -0.61, "hydrogen_bonds_accepted": 1, "angle_from_the_leaving_atom": 60}, {"atoms": "Sc6–O10", "group": "O(P)", "length_ang": 2.175, "bond_order": 0.36, "charge": -0.99, "hydrogen_bonds_accepted": 1, "angle_from_the_leaving_atom": 79}, {"atoms": "Sc6–O12", "group": "O(P)", "length_ang": 2.132, "bond_order": 0.44, "charge": -1.02, "hydrogen_bonds_accepted": 0, "angle_from_the_leaving_atom": 78}, {"atoms": "Sc6–O15", "group": "OH₂", "length_ang": 2.138, "bond_order": 0.38, "charge": -0.74, "hydrogen_bonds_accepted": 0, "angle_from_the_leaving_atom": 80}]}, "the products' complex"], "barrier_at_25_C_kJ_per_mol": {"ωB97M-V": 52.1, "PBE0-D3(BJ)": 41.2, "r²SCAN-D4": 41.4, "LC-ωPBE-D3(BJ)": 46.4, "ωB97M-V in C-PCM": 57.2}}, "net_reaction": {"about": "That bond's reaction with the neutral reagent, between separate molecules in the continuum with no explicit water, each at 1 mol/L but for water, which is pure. The form of [OH][Sc]([OH])(<-[OH2])[O][Sc](<-[OH2])([F])[F] that is used has OH(Sc) and OH(Sc)(Sc) in place of the named form's O(Sc)(Sc) and OH₂(Sc), since none was found that is clearly lower by ωB97M-V. Against eight measured equilibria, ωB97M-V's net reactions are 28 kJ/mol (109%) too favourable for the four in which HF replaces a borate's OH, and 6 (47%) off on average for the rest.", "smiles": "O=P(O)(O)O + [OH][Sc]([OH])(<-[OH2])[O][Sc](<-[OH2])([F])[F] >> O=P(O)(O)[O][Sc](<-[OH2])([F])[F] + [OH][Sc]([OH])([OH])<-[OH2]", "free_energy_at_25_C_kJ_per_mol": {"ωB97M-V": -10.9, "PBE0-D3(BJ)": -7.7, "r²SCAN-D4": -7.9, "LC-ωPBE-D3(BJ)": -10.5, "CCSD(T)": -10.8, "ωB97M-V in C-PCM": -3.6}, "energy_without_thermal_terms_by_ωB97M-V_kJ_per_mol": -7.1}, "other_saddles_or_held_points": {"about": "These are the structures' own B3LYP-D4 energies, with no thermal terms, above the reactants' complex. None is on the paths above.", "list": [{"between": ["the products' complex", "intermediate 1"], "is_a_saddle": true, "energy_kJ_per_mol": 22.1, "changing_bonds_ang": ["O–Sc 3.21"]}, {"between": ["intermediate 1", "a side reaction's product"], "is_a_saddle": true, "energy_kJ_per_mol": 45.3, "changing_bonds_ang": ["Sc–O 3.47", "O–H 2.63"]}]}, "starts_in_the_search": 10459, "series": ["MF₂(H₂O)–OM(OH)₂(H₂O), in which what changes is the element M", "ScF₂(H₂O)–OSc(OH)₂(H₂O) with each etchant"], "structures_ang": {"the separate cluster": ["O -2.008 0.339 -2.004", "Sc -0.599 0.959 -0.834", "O 1.250 0.039 -1.333", "O -0.438 2.875 -0.749", "O -0.842 0.148 1.045", "Sc 0.300 -1.322 1.904", "O 1.588 -1.745 0.453", "F -0.769 -2.823 2.409", "F 1.218 -0.633 3.437", "H -2.518 0.845 -2.651", "H 2.047 0.574 -1.476", "H -1.556 0.522 1.587", "H -0.898 3.576 -1.231", "H 1.487 -0.715 -0.670", "H 1.738 -2.640 0.113"], "the reactants' complex": ["O 2.165 -3.044 -1.821", "Sc 1.320 -1.584 -0.908", "O -1.945 0.436 3.377", "O 0.066 -0.899 -2.514", "O -0.417 -1.929 0.112", "Sc -1.114 -0.907 1.807", "O -2.413 0.152 0.383", "F -2.495 -2.150 2.324", "F 0.395 -1.635 2.866", "O 1.050 2.202 -2.041", "P -0.345 2.390 -1.452", "O -1.229 1.154 -1.713", "O -0.362 2.807 0.007", "O -1.034 3.649 -2.219", "O 0.230 0.812 1.532", "O 2.386 0.239 -1.155", "O 2.280 -1.750 1.053", "H 1.820 -3.929 -2.006", "H -2.463 0.095 4.123", "H -0.477 -0.066 -2.263", "H 0.470 -0.729 -3.379", "H -1.978 0.564 -0.434", "H -3.032 0.811 0.732", "H -1.080 3.529 -3.182", "H 2.978 0.551 -0.454", "H -1.130 -2.297 -0.433", "H 1.173 0.633 1.392", "H -0.005 1.608 0.945", "H -1.422 1.178 3.718", "H 1.859 1.060 -1.511", "H 3.073 -1.237 1.275", "H 1.674 -1.716 1.842"], "saddle 1": ["O 1.367 -3.361 -0.892", "Sc 1.275 -1.462 -0.555", "O 1.529 0.717 -0.393", "O 0.175 -0.996 -2.346", "O -0.454 -1.324 0.613", "Sc -0.966 -0.113 2.189", "O -1.210 2.042 2.411", "F -1.608 -1.113 3.673", "F 0.897 0.064 2.805", "O -1.104 1.208 -2.480", "P -1.734 1.839 -1.248", "O -3.068 1.241 -0.833", "O -0.733 1.901 -0.077", "O -2.115 3.377 -1.631", "O -2.978 -0.030 1.366", "O 3.218 -1.228 -1.632", "O 2.416 -1.461 1.338", "H 1.901 -3.982 -1.401", "H 0.657 1.230 -0.291", "H -0.360 -1.687 -2.766", "H -0.356 -0.119 -2.399", "H -1.064 2.264 1.433", "H -0.543 2.530 2.920", "H -1.359 3.879 -1.977", "H 3.819 -1.988 -1.689", "H -1.223 -1.728 0.181", "H -3.692 0.273 1.948", "H -3.068 0.489 0.483", "H 2.075 1.207 -1.024", "H 3.779 -0.448 -1.495", "H 1.949 -0.900 2.012", "H 2.574 -2.322 1.757"], "intermediate 1": ["O 1.978 -3.084 -0.842", "Sc 1.626 -1.211 -0.569", "O 1.532 1.054 -0.581", "O -3.024 -0.726 0.993", "O -0.143 -1.288 0.491", "Sc -1.085 0.096 1.761", "O -2.195 1.590 3.015", "F -1.306 -1.081 3.298", "F 0.700 0.854 2.252", "O -0.641 1.349 -2.110", "P -1.877 1.400 -1.213", "O -2.888 0.298 -1.436", "O -1.461 1.501 0.269", "O -2.673 2.771 -1.564", "O 3.631 -0.730 -1.410", "O 0.617 -0.902 -2.476", "O 2.529 -0.851 1.419", "H 2.578 -3.633 -1.362", "H 1.346 1.378 0.319", "H -3.104 -0.454 0.029", "H -3.174 -1.683 1.033", "H -2.236 2.517 2.730", "H -2.097 1.605 3.980", "H -2.111 3.563 -1.525", "H 0.096 -1.636 -2.837", "H -0.688 -2.069 0.313", "H 3.832 0.168 -1.719", "H 4.067 -1.340 -2.027", "H 0.749 1.340 -1.130", "H 0.024 -0.087 -2.461", "H 3.436 -0.511 1.454", "H 1.961 -0.200 1.906"], "saddle 2": ["O -2.964 -0.110 2.455", "Sc -1.380 -0.341 1.339", "O -1.033 1.777 0.931", "O -1.620 -2.551 1.071", "O 0.302 -0.673 -0.152", "Sc 2.164 0.573 -0.054", "O 2.866 -1.140 -1.348", "F 4.020 1.085 -0.137", "F 1.559 2.044 1.120", "O -1.010 2.527 -1.709", "P -0.064 1.539 -2.325", "O 1.343 1.526 -1.714", "O -0.603 0.069 -2.261", "O 0.051 1.918 -3.877", "O 2.379 -0.671 1.741", "O -2.673 -0.312 -0.515", "O 0.021 -0.606 2.743", "H -3.892 0.034 2.229", "H -0.084 2.001 1.112", "H -2.425 -2.862 0.625", "H -1.527 -3.103 1.864", "H 2.225 -1.587 -1.923", "H 3.663 -1.011 -1.886", "H 0.655 1.349 -4.383", "H -2.152 -0.109 -1.327", "H -0.158 -0.406 -1.283", "H 3.062 -0.405 2.376", "H 1.487 -0.679 2.246", "H -1.170 2.079 -0.007", "H 0.519 -1.618 -0.137", "H -0.134 -0.632 3.697", "H -3.429 0.294 -0.513"], "intermediate 2": ["O -3.077 -0.114 2.388", "Sc -1.488 -0.362 1.297", "O -1.111 1.731 0.909", "O -1.752 -2.558 1.082", "O 0.331 -0.750 -0.181", "Sc 2.186 0.674 -0.019", "O 3.035 -1.074 -1.156", "F 3.977 1.349 -0.146", "F 1.464 2.040 1.205", "O -1.028 2.522 -1.643", "P -0.099 1.544 -2.319", "O 1.306 1.503 -1.670", "O -0.649 0.115 -2.399", "O 0.098 2.108 -3.818", "O 2.370 -0.532 1.800", "O -2.593 -0.368 -0.653", "O -0.035 -0.640 2.655", "H -3.509 0.717 2.631", "H -0.176 1.961 1.145", "H -2.546 -2.896 0.636", "H -1.621 -3.119 1.864", "H 2.451 -1.662 -1.662", "H 3.817 -0.928 -1.711", "H 0.674 1.555 -4.372", "H -2.003 -0.144 -1.428", "H -0.014 -0.605 -1.125", "H 1.439 -0.625 2.231", "H 2.724 -1.430 1.705", "H -1.199 2.051 -0.038", "H 0.585 -1.685 -0.108", "H -0.197 -0.599 3.607", "H -3.361 0.222 -0.707"], "saddle 3": ["O -1.029 -2.109 1.408", "Sc -1.249 -1.419 -0.629", "O -1.856 0.442 0.456", "O -1.047 -3.098 -1.504", "O 0.845 -0.840 -0.487", "Sc 1.595 0.576 1.887", "O 3.379 0.920 0.510", "F 2.267 -1.268 1.839", "F 2.345 1.396 3.442", "O -0.699 2.221 -1.276", "P 0.741 2.355 -0.813", "O 0.885 2.133 0.707", "O 1.721 1.446 -1.553", "O 1.112 3.898 -1.109", "O -0.274 0.058 2.555", "O -3.425 -1.674 -0.633", "O -1.288 -0.091 -2.347", "H -0.705 -1.355 2.015", "H -1.555 1.234 -0.054", "H -0.479 -2.888 1.582", "H -1.432 -3.922 -1.824", "H 3.966 0.158 0.391", "H 2.992 1.117 -0.384", "H 2.015 4.139 -0.843", "H -3.873 -2.253 -1.270", "H 1.538 -1.398 -0.094", "H -0.775 -0.331 -3.134", "H -0.571 0.283 3.449", "H -1.351 0.471 1.319", "H 1.264 -0.128 -1.051", "H -1.033 0.852 -2.096", "H -4.022 -0.929 -0.458"], "the products' complex": ["O -3.172 -0.654 1.869", "Sc -1.629 -0.939 0.756", "O -0.704 0.995 1.001", "O -2.265 -3.032 0.552", "O -0.171 -1.705 -0.747", "Sc 2.672 0.356 0.152", "O -2.516 -0.139 -1.053", "F 4.577 0.506 0.261", "F 2.408 -1.590 -0.100", "O 0.025 2.343 -1.193", "P 0.537 1.329 -2.212", "O 1.854 0.705 -1.703", "O -0.473 0.268 -2.612", "O 0.882 2.090 -3.594", "O 1.702 0.261 1.942", "O 2.283 2.581 0.280", "O -0.138 -1.522 2.233", "H -4.021 -1.088 2.019", "H -0.525 1.538 0.179", "H -1.959 -3.597 -0.175", "H -3.152 -3.338 0.801", "H -1.829 0.129 -1.742", "H -3.157 0.584 -0.978", "H 1.530 2.806 -3.492", "H 2.171 2.958 1.166", "H -0.169 -1.129 -1.551", "H 0.176 -2.439 2.231", "H 2.003 0.776 2.705", "H 0.185 0.911 1.446", "H 0.776 -1.765 -0.469", "H 0.680 -0.918 2.222", "H 1.419 2.717 -0.194"], "saddle 4": ["O 0.517 4.033 -0.291", "Sc -0.066 2.260 0.230", "O 1.240 1.166 -1.111", "O 1.488 1.905 1.739", "O -0.948 0.554 1.120", "Sc -0.284 -1.398 1.405", "O -1.563 1.996 -1.313", "F 1.527 -0.694 1.757", "F -1.174 -1.824 3.037", "O -1.967 -0.437 -2.125", "P -1.096 -1.538 -1.575", "O 0.403 -1.221 -1.553", "O -1.500 -2.002 -0.155", "O -1.344 -2.791 -2.564", "O 0.738 -3.371 1.299", "O 2.126 -3.176 -0.943", "O -1.444 3.280 1.633", "H 0.398 4.959 -0.052", "H 0.932 0.217 -1.310", "H 2.356 2.321 1.619", "H 1.643 0.926 1.829", "H -1.519 2.569 -2.094", "H -1.731 1.051 -1.646", "H -0.845 -3.587 -2.315", "H 2.040 -3.897 -1.584", "H -1.915 0.579 1.058", "H 0.156 -4.146 1.289", "H 1.300 -3.435 0.470", "H 2.175 1.110 -0.864", "H 1.515 -2.458 -1.266", "H -1.814 2.832 2.410", "H -1.345 4.216 1.865"], "intermediate 3": ["O 0.036 4.291 -0.236", "Sc -0.321 2.454 0.250", "O 1.310 1.604 -0.925", "O 1.092 2.304 1.925", "O -1.002 0.623 1.045", "Sc 0.009 -1.209 1.199", "O -1.598 1.964 -1.446", "F 1.515 -0.253 2.086", "F -1.013 -1.918 2.686", "O -1.160 -0.418 -2.423", "P -0.469 -1.440 -1.560", "O 0.824 -0.927 -0.861", "O -1.289 -1.975 -0.367", "O -0.085 -2.649 -2.529", "O 1.227 -3.079 1.167", "O 1.183 -4.570 -1.114", "O -1.991 3.235 1.476", "H -0.241 5.204 -0.093", "H 1.393 1.924 -1.836", "H 1.910 2.823 1.878", "H 1.359 1.356 2.077", "H -1.621 2.587 -2.188", "H -1.449 1.043 -1.842", "H 0.380 -3.393 -2.061", "H 2.063 -4.811 -1.447", "H -1.953 0.484 0.925", "H 1.184 -3.673 1.932", "H 1.221 -3.657 0.362", "H 1.192 0.600 -0.982", "H 0.698 -5.408 -1.043", "H -2.361 2.717 2.209", "H -2.043 4.168 1.735"], "saddle 5": ["O 0.593 3.722 -0.922", "Sc -0.014 2.016 -0.193", "O 1.558 0.972 -1.354", "O 1.473 1.698 1.405", "O -0.840 0.016 0.667", "Sc 0.247 -1.860 0.725", "O -1.322 1.436 -1.834", "F 1.756 -0.882 1.543", "F -0.692 -2.613 2.230", "O -1.006 -0.956 -2.862", "P -0.354 -2.005 -2.008", "O 0.980 -1.569 -1.342", "O -1.167 -2.498 -0.794", "O -0.066 -3.239 -2.996", "O 1.397 -3.759 0.596", "O -1.568 1.000 2.745", "O -1.320 2.844 1.149", "H 0.265 4.595 -0.670", "H 1.412 -0.020 -1.409", "H 1.660 0.728 1.534", "H 1.223 2.044 2.276", "H -1.395 2.058 -2.574", "H -1.213 0.516 -2.239", "H 0.339 -4.006 -2.556", "H -2.491 0.775 2.947", "H -1.673 -0.163 0.200", "H 2.163 -3.811 0.002", "H 1.642 -4.240 1.402", "H 2.478 1.102 -1.077", "H -1.229 0.390 1.806", "H -1.561 1.929 2.211", "H -1.274 3.778 1.393"], "intermediate 4": ["O -3.232 -0.549 1.653", "Sc -1.477 -0.458 0.854", "O -1.557 1.709 0.572", "O -1.338 -2.676 0.904", "O 0.584 -0.768 -0.290", "Sc 2.200 0.953 -0.558", "O -2.095 -0.565 -1.272", "F 3.445 2.420 -0.545", "F 3.471 -0.501 -0.700", "O 0.433 2.240 -0.987", "P 0.335 1.802 -2.472", "O 1.575 0.891 -2.609", "O -0.979 1.201 -2.875", "O 0.518 3.090 -3.415", "O 1.864 1.042 1.560", "O 1.398 -2.925 1.043", "O -0.182 -0.192 2.383", "H -3.796 -1.285 1.924", "H -2.373 2.050 0.174", "H -1.901 -3.140 1.543", "H -0.420 -3.006 1.039", "H -1.689 0.106 -1.904", "H -3.049 -0.566 -1.444", "H 1.355 3.566 -3.276", "H 1.828 -2.763 1.899", "H 0.402 -1.113 -1.182", "H 1.032 0.571 1.967", "H 1.993 1.878 2.031", "H -0.805 2.007 -0.034", "H 1.024 -1.533 0.181", "H -0.514 0.099 3.243", "H 1.950 -3.586 0.594"], "saddle 6": ["O -2.829 -0.515 2.405", "Sc -1.228 -0.614 1.299", "O -1.192 1.566 1.035", "O -1.647 -2.790 1.162", "O 0.469 -1.265 0.037", "Sc 2.554 1.059 -0.104", "O -2.133 -0.361 -0.728", "F 4.027 2.259 -0.140", "F 3.144 -0.764 0.205", "O 0.721 2.096 -0.650", "P 0.711 1.576 -2.114", "O 2.042 0.796 -2.158", "O -0.517 0.813 -2.522", "O 0.782 2.825 -3.115", "O 1.939 1.220 1.937", "O 0.150 -1.872 -2.560", "O 0.244 -0.503 2.690", "H -3.396 -1.184 2.809", "H -0.483 1.846 0.382", "H -1.231 -3.333 0.473", "H -2.546 -3.134 1.284", "H -2.406 -1.184 -1.162", "H -1.557 0.113 -1.392", "H 1.548 3.408 -2.973", "H -0.138 -0.948 -2.745", "H 0.365 -1.555 -0.909", "H 1.248 0.519 2.288", "H 1.631 2.088 2.242", "H -1.022 2.067 1.847", "H 1.392 -1.446 0.294", "H -0.013 -0.362 3.612", "H -0.631 -2.421 -2.728"]}, "run_times": ["search by a learned potential (OrbMol-v2) plus a model of solvation (32 atoms): 912 s on 32 vCPUs (AMD EPYC).", "convergence of saddles, with the descents to their ends, by B3LYP-D4 in C-PCM water, in PySCF, 13 runs (32 atoms): 649 to 4,216 s each on 16 vCPUs (AMD EPYC).", "relaxation of the lowest candidates by B3LYP-D4 in C-PCM water, in PySCF, 11 runs (32 atoms): 92 to 1,693 s each on 16 vCPUs (AMD EPYC, Intel Xeon).", "search by a learned potential (OrbMol-v2) plus a model of solvation, 8 runs (13 to 32 atoms): 67 to 3,536 s each on 16 vCPUs (AMD EPYC, Intel Xeon).", "vibrations by B3LYP-D4 in C-PCM water, in PySCF, 15 runs (32 atoms): 1,232 to 2,197 s each on 32 vCPUs (AMD EPYC, Intel Xeon).", "def2-TZVPD single points in PySCF, in four functionals in SMD water, and in ωB97M-V also in C-PCM and a vacuum, 22 runs (32 atoms): 674 to 1,375 s each on 16 vCPUs (AMD EPYC, Intel Xeon).", "relaxation of the lowest candidates by B3LYP-D4 in C-PCM water, in PySCF, 3 runs (13 to 15 atoms): 238 to 444 s each on 8 vCPUs (AMD EPYC, Intel Xeon).", "vibrations by B3LYP-D4 in C-PCM water, in PySCF, 5 runs (13 to 17 atoms): 166 to 261 s each on 16 vCPUs (AMD EPYC).", "def2-TZVPD single points in PySCF, in four functionals in SMD water, and in ωB97M-V also in C-PCM and a vacuum, 7 runs (8 to 17 atoms): 127 to 455 s each on 4 vCPUs (AMD EPYC, Intel Xeon).", "relaxation of the lowest candidates by B3LYP-D4 in C-PCM water, in PySCF, 4 runs (8 to 17 atoms): 66 to 276 s each on 4 vCPUs (AMD EPYC, Intel Xeon).", "search by a learned potential (OrbMol-v2) plus a model of solvation, 2 runs (8 to 10 atoms): 161 to 258 s each on 4 vCPUs (AMD EPYC).", "vibrations by B3LYP-D4 in C-PCM water, in PySCF, 2 runs (8 to 10 atoms): 79 to 135 s each on 4 vCPUs (AMD EPYC)."]}